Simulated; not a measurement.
{"property": "core-level binding energies and their shifts (XPS)", "surface": "dried amorphous SiO₂, with strained, exposed Si and 1.4 free OH per nm²", "species": "Ta(NMe2)5 (pentakis(dimethylamido)tantalum), after a reaction on the surface. It is split into C8H24N4Ta (bonded to the surface's O) and C2H6N (bonded to the surface's Si). Within the adsorbate 1 Ta–N bond opened. Within the slab 1 Si–O bond opened.", "structure_from": "r²SCAN+rVV10 in our DFT code relaxed it, after a search with a learned potential. That search was for the whole adsorbate and met this product on the way, so other products may lie lower, and the barrier to it wasn't calculated.", "series": ["Core levels of the products of the adsorption of Ta(NMe2)5 on amorphous SiO₂, changing how the surface is ended"], "slab": "The slab was cut from a glass that the learned potential PET-MAD-S 1.6 quenched from the melt, and that r²SCAN+rVV10 relaxed to zero stress. Its lower part is held, and the cut bonds there are capped with H or OH. That potential chose which silanols to condense, and annealed the top, and r²SCAN+rVV10 then chose among several forms. Here its cell has 58 O, 29 Si, 38 H, Ta, 10 C and 5 N in all, on 1.45 nm², which makes 0.69 of the added species per nm². This is one patch of 1.5 nm² of one glass, whose sites differ from each other and from other patches'. It has strained small rings, and hollows about 5 Å deep. Its two silanols are a vicinal pair, with no hydrogen bond. One top Si is strongly flattened, and may be unusually reactive. The clean face is metastable, as a rearranged form of a slab of 95 atoms lies about 2.4 eV lower in r²SCAN+rVV10.", "definition": "A binding energy is the energy that takes one electron out of that atom's core shell, with the other electrons relaxed and the nuclei held, as in the main line of an X-ray photoelectron spectrum (XPS). It counts from the clean face's vacuum level, with the substrate's own lines held where they are on the clean face, as spectra are aligned in practice. A measured spectrum counts from the sample's Fermi level, and so lies several eV lower, so it's the distances between the lines here, the substrate's included, that compare with one. A shift is this line less the other, so that a positive one is a higher binding energy. Its initial-state part is the change in the depth of the shell's Kohn–Sham level without a hole, and its final-state part is the rest, which is negative where the hole is better screened. Satellites, multiplets and vibrations are left out.", "method": "Plane-wave PAW DFT in VASP 6.6.1, in r²SCAN, HSE06 and PBEsol, all on that one structure, with a cutoff of 450 eV, real-space projectors, Gaussian smearing of 0.05 eV, the Γ point, and the Coulomb kernel cut off across the vacuum. The PAW files are O, Si_GW, H, Ta_pv, C and N_GW. Each energy is the difference of two self-consistent total energies, with and without the hole (ΔSCF). The hole is spherical and has no spin, and the rest of the core is frozen. The runs have no spin. The electron leaves the slab. Our own classical correction turns the thin slab, with a hole in every cell, into a thick solid with one hole. It treats the hole as a charge in a layered dielectric (after Komsa and Pasquarello, Phys. Rev. Lett. 110, 095505, 2013), whose permittivity is the slab's own answer to a field in r²SCAN. With a hole the bands' fillings are held, with few or no empty bands, so VASP's warnings of too few bands and of their order are expected. The energy is minimised until a step gains under 3 meV, or for at most 16 steps (twice, if those still gain over 30), in PBEsol from the ground state's orbitals, and then in each other functional from the last one's. That aims at the state which grows out of the ground state, though where the hole pulls an empty level down, electrons can drift into it. Charges are Bader's, from critic2, and count the hole's own. They're only a rough guide to a shift, since a hole makes its atom's basin swell, and the border between two atoms of one element moves easily. So a species' gain of Bader electrons overstates what the hole draws from the slab, most of all where its atom is bonded to the surface. A bond here is a distance within about 0.4 Å of the sum of two covalent radii.", "scale": "The calculation gives only differences, so each functional is made to match one measured line of each element, which no shift depends on: Ta 4f7/2 at 21.6 eV from the Fermi level in tantalum (as given by the X-Ray Data Booklet), with HSE06 made to match r²SCAN on TaCl5 gas instead; N 1s at 405.52 eV in NH3 gas (as given by Jana and Herbert, 2023); C 1s at 290.84 eV in CH4 gas (as given by Wang and Chong, 2025); Si 2p3/2 at 107.1 eV in SiH4 gas (our estimate from the 107.3 eV that Ozaki et al., 2016 give for Si 2p, which we take for the doublet's centre); O 1s at 539.9 eV in H2O gas (as given by Ozaki et al., 2016). ", "known_errors": "Our lab check was on OH, water and small molecules on oxides, half of them on TiO₂. r²SCAN missed 14 measured shifts between two lines of one element in one sample by 0.30 eV on average, or 11% of their mean size (HSE06 by 0.31 eV and PBEsol by 0.29 eV), and by 1.1 at most, and had the right sign in 14 of the 14 of 0.2 eV or more. It missed 4 distances between lines of unlike elements by 0.34 eV on average, or 0.16% (HSE06 by 0.26 eV and PBEsol by 0.53 eV), and by 0.5 at most. That met our own marks. It had no case like this one, with such a species on this sort of substrate, so these values' errors may be larger. A transition metal's own line in a compound is less sure: r²SCAN missed 6 measured shifts of Ti, Cr, Fe and Co between gases by 0.45 eV on average, or 18% (HSE06 by 0.30 eV). The scale of Ta is set in a metallic crystal, and carries over to other materials less well. On such scales r²SCAN's binding energies of gases were off from measurements by -0.1 to +0.1 eV for Sn, -1.2 to -0.3 eV for Ti, -1.1 to -0.3 eV for Cr, +0.3 to +0.4 eV for Fe and +0.2 to +0.9 eV for Co (at most 0.3%), and no other element was tested. A distance between such a line and another element's has that error too, and shifts between like compounds should be surer. On the molecules by which we chose the PAW files, r²SCAN's shifts differed on average from those of all-electron PySCF, whose whole core relaxes, by 0.19 eV for Ta (6%; 3 molecules; 0.07 eV in the final-state part alone), 0.04 eV for N (1%; 8 molecules; 0.02 eV in the final-state part alone), 0.05 eV for C (1%; 10 molecules; 0.03 eV in the final-state part alone), 0.18 eV for Si (7%; 6 molecules; 0.11 eV in the final-state part alone) and 0.03 eV for O (2%; 8 molecules; 0.05 eV in the final-state part alone). In tests on a few insulators and semiconductors, a line moved by 0.03 eV on average and 0.16 at most with the holes twice as far apart, at the same coverage (21 holes, in PBEsol); by 0.03 eV on average and 0.10 at most with a thicker slab (9 holes, in PBEsol); by 0.01 eV on average and 0.08 at most with a finer k-mesh (15 holes, in PBEsol); by 0.03 eV on average and 0.13 at most with a cutoff of 600 eV and exact projectors (9 holes, in r²SCAN). Between our thin slabs of one compound, the distance of the substrate's own lines from each other varies by up to about 0.4 eV (0.7 in SrTiO₃). No shift of a surface species from a free molecule was checked against measurements, and such a one also has the error of the face's vacuum level. The lines are for this coverage, and include the field of the species in the other cells. In three PBEsol tests outside metals, a quarter of the coverage moved a line by 0.14 to 0.37 eV, or 14 to 27% of the species' change to the vacuum level. A line also depends on its structure: bonds 0.02 Å shorter moved one molecule's Hf 4f by 0.22 eV.", "substrate": {"about": "Its own lines are of a hole on one atom near the clean slab's middle, which is only 5 Å under its outermost atoms, moved by their initial-state shifts to the mean of that element's atoms there.", "binding_energy_eV": {"Si 2p3/2": {"r²SCAN": 108.81, "HSE06": 108.85, "PBEsol": 108.57}, "O 1s": {"r²SCAN": 538.17, "HSE06": 538.16, "PBEsol": 538.18}}, "standard_deviation_of_those_atoms'_levels_in_r²SCAN_eV": {"Si": 0.18, "O": 0.16}, "electronic_permittivity_in_the_slab's_middle_in_r²SCAN": 2.3, "change_of_the_vacuum_level_from_the_clean_face's_in_r²SCAN_eV": -0.93}, "lines": [{"line": "Ta 4f7/2", "atom": "Ta1", "which_is": "Ta in C8H24N4Ta, bonded to 4 N, and to O of the surface", "atoms_like_it_with_itself": 1, "bond_lengths_ang": {"N": [1.95, 1.98, 2.03, 2.04], "surface O": [2.04]}, "height_over_the_clean_face's_outermost_heavy_atom_ang": 1.2, "binding_energy_eV": {"r²SCAN": 30.2, "HSE06": 30.17, "PBEsol": 29.69}, "shifts": [{"from": "free Ta(NMe2)5's Ta bonded to 5 N", "eV": {"r²SCAN": 0.82, "HSE06": 0.83, "PBEsol": 0.79}, "initial-state_part_in_r²SCAN_eV": 1.31, "final-state_part_in_r²SCAN_eV": -0.49}], "in_r²SCAN": {"bader_charge_without_and_with_the_hole_e": [2.59, 2.32], "species'_gain_of_bader_electrons_with_the_hole": 0.19, "correction_for_the_hole's_images_already_included_eV": 2.48}}, {"line": "N 1s", "atom": "N2", "which_is": "N in C2H6N, bonded to 2 C, and to Si of the surface", "atoms_like_it_with_itself": 1, "bond_lengths_ang": {"C": [1.45, 1.45], "surface Si": [1.69]}, "height_over_the_clean_face's_outermost_heavy_atom_ang": 0.1, "binding_energy_eV": {"r²SCAN": 404.49, "HSE06": 404.57, "PBEsol": 404.61}, "shifts": [{"from": "free Ta(NMe2)5's N bonded to 2 C and Ta (the mean of 5 such atoms, at 402.88 eV in r²SCAN, which lie from 402.74 to 403.32)", "eV": {"r²SCAN": 1.61, "HSE06": 1.62, "PBEsol": 1.56}, "initial-state_part_in_r²SCAN_eV": 1.49, "final-state_part_in_r²SCAN_eV": 0.12}], "in_r²SCAN": {"bader_charge_without_and_with_the_hole_e": [-1.59, -1.34], "species'_gain_of_bader_electrons_with_the_hole": 0.16, "correction_for_the_hole's_images_already_included_eV": 2.35}}, {"line": "C 1s", "atom": "C3", "which_is": "C in C8H24N4Ta, bonded to 3 H and N", "atoms_like_it_with_itself": 8, "bond_lengths_ang": {"H": [1.09, 1.1, 1.1], "N": [1.46]}, "height_over_the_clean_face's_outermost_heavy_atom_ang": 1.4, "binding_energy_eV": {"r²SCAN": 290.87, "HSE06": 290.9, "PBEsol": 290.81}, "shifts": [{"from": "free Ta(NMe2)5's C bonded to 3 H and N", "eV": {"r²SCAN": 0.2, "HSE06": 0.21, "PBEsol": 0.17}, "initial-state_part_in_r²SCAN_eV": 0.86, "final-state_part_in_r²SCAN_eV": -0.66}], "in_r²SCAN": {"bader_charge_without_and_with_the_hole_e": [0.35, -0.77], "species'_gain_of_bader_electrons_with_the_hole": 0.09, "range_of_the_like_atoms'_initial-state_shifts_from_this_one_eV": [-0.39, 0.35], "correction_for_the_hole's_images_already_included_eV": 2.44}}, {"line": "N 1s", "atom": "N4", "which_is": "N in C8H24N4Ta, bonded to 2 C and Ta", "atoms_like_it_with_itself": 4, "bond_lengths_ang": {"C": [1.46, 1.47], "Ta": [2.04]}, "hydrogen_bonds": ["accepted from O, 1.81 Å from the H"], "height_over_the_clean_face's_outermost_heavy_atom_ang": 0.6, "binding_energy_eV": {"r²SCAN": 403.48, "HSE06": 403.54, "PBEsol": 403.62}, "shifts": [{"from": "free Ta(NMe2)5's N bonded to 2 C and Ta (the mean of 5 such atoms, at 402.88 eV in r²SCAN, which lie from 402.74 to 403.32)", "eV": {"r²SCAN": 0.59, "HSE06": 0.6, "PBEsol": 0.57}, "initial-state_part_in_r²SCAN_eV": 1.26, "final-state_part_in_r²SCAN_eV": -0.67}], "in_r²SCAN": {"bader_charge_without_and_with_the_hole_e": [-1.25, -1.19], "species'_gain_of_bader_electrons_with_the_hole": 0.13, "range_of_the_like_atoms'_initial-state_shifts_from_this_one_eV": [-0.27, 0.13], "correction_for_the_hole's_images_already_included_eV": 2.41}}, {"line": "C 1s", "atom": "C5", "which_is": "C in C2H6N, bonded to 3 H and N", "atoms_like_it_with_itself": 2, "bond_lengths_ang": {"H": [1.09, 1.1, 1.1], "N": [1.45]}, "height_over_the_clean_face's_outermost_heavy_atom_ang": 0.5, "binding_energy_eV": {"r²SCAN": 291.58, "HSE06": 291.61, "PBEsol": 291.51}, "shifts": [{"from": "free Ta(NMe2)5's C bonded to 3 H and N", "eV": {"r²SCAN": 0.91, "HSE06": 0.92, "PBEsol": 0.86}, "initial-state_part_in_r²SCAN_eV": 1.29, "final-state_part_in_r²SCAN_eV": -0.38}], "in_r²SCAN": {"bader_charge_without_and_with_the_hole_e": [0.42, -0.75], "species'_gain_of_bader_electrons_with_the_hole": 0.09, "range_of_the_like_atoms'_initial-state_shifts_from_this_one_eV": [0.0, 0.13], "correction_for_the_hole's_images_already_included_eV": 2.37}}, {"line": "Si 2p3/2", "atom": "Si6", "which_is": "surface Si bonded to 3 O, and to N of the species", "atoms_like_it_with_itself": 1, "bond_lengths_ang": {"O": [1.62, 1.63, 1.63], "species N": [1.69]}, "height_over_the_clean_face's_outermost_heavy_atom_ang": -1.4, "binding_energy_eV": {"r²SCAN": 108.28, "HSE06": 108.34, "PBEsol": 108.07}, "shifts": [{"from": "the substrate's own line", "eV": {"r²SCAN": -0.53, "HSE06": -0.52, "PBEsol": -0.5}, "initial-state_part_in_r²SCAN_eV": -0.36, "final-state_part_in_r²SCAN_eV": -0.17}], "in_r²SCAN": {"bader_charge_without_and_with_the_hole_e": [3.2, 3.4], "correction_for_the_hole's_images_already_included_eV": 2.3}}, {"line": "O 1s", "atom": "O7", "which_is": "surface O bonded to Si, and to Ta of the species", "atoms_like_it_with_itself": 1, "bond_lengths_ang": {"Si": [1.59], "species Ta": [2.04]}, "height_over_the_clean_face's_outermost_heavy_atom_ang": -0.5, "binding_energy_eV": {"r²SCAN": 535.94, "HSE06": 535.93, "PBEsol": 536.0}, "shifts": [{"from": "the substrate's own line", "eV": {"r²SCAN": -2.22, "HSE06": -2.23, "PBEsol": -2.17}, "initial-state_part_in_r²SCAN_eV": -1.31, "final-state_part_in_r²SCAN_eV": -0.91}], "in_r²SCAN": {"bader_charge_without_and_with_the_hole_e": [-1.47, -0.85], "correction_for_the_hole's_images_already_included_eV": 2.36}}], "agreement_of_the_functionals": {"shifts_whose_sign_they_agree_on": 7, "shifts_whose_sign_they_disagree_on": 0, "their_mean_span": "0.04 eV, or 4% of the shifts' mean size"}, "clean_face's_top_atoms'_binding_energies_in_r²SCAN_eV": ["O bonded to H and Si, 0.3 Å deep: 538.64", "Si bonded to 4 O, 1.1 Å deep: 109.34", "O bonded to 2 Si, 1.6 Å deep: 537.91"], "structure": {"about": "In Å, with z along the outward normal. The atoms with lines are numbered, and the rest of the species and the slab's nearest atoms follow.", "cell_ang": [[12.048, 0.0, 0.0], [-0.184, 12.041, 0.0], [0.0, 0.0, 26.0]], "atoms": ["Ta1 0.00 0.00 0.00", "N2 4.13 3.12 -1.19", "C3 2.79 -1.29 0.13", "N4 1.61 -1.05 -0.69", "C5 5.16 2.19 -0.76", "Si6 3.35 3.09 -2.69", "O7 0.12 0.97 -1.79", "C -0.98 2.22 1.91", "N -0.03 1.76 0.91", "C 1.05 2.69 0.70", "H -1.49 3.12 1.56", "H -1.73 1.46 2.11", "H -0.48 2.46 2.86", "H 1.74 2.33 -0.07", "H 1.62 2.85 1.63", "H 0.67 3.67 0.37", "C -1.78 -1.99 -1.34", "N -1.65 -1.01 -0.28", "C -2.76 -1.07 0.65", "H -1.68 -3.01 -0.95", "H -1.00 -1.85 -2.10", "H -2.75 -1.91 -1.84", "H -2.58 -0.43 1.52", "H -2.90 -2.10 1.02", "H -3.69 -0.75 0.17", "C 4.00 4.27 -0.32", "H 5.16 1.31 -1.39", "H 4.98 1.87 0.27", "H 6.16 2.65 -0.80", "H 4.96 4.80 -0.21", "H 3.69 3.98 0.69", "H 3.26 4.98 -0.70", "C 0.05 -2.27 2.04", "N 0.25 -0.84 1.83", "C 0.86 -0.28 3.02", "H -0.44 -2.73 1.18", "H -0.56 -2.46 2.93", "H 1.01 -2.79 2.18", "H 1.81 -0.79 3.27", "H 1.09 0.78 2.87", "H 0.21 -0.39 3.89", "C 2.00 -0.95 -2.10", "H 2.54 -1.28 1.19", "H 3.25 -2.25 -0.11", "H 3.56 -0.52 -0.05", "H 2.54 -0.03 -2.30", "H 2.66 -1.79 -2.36", "H 1.13 -0.97 -2.75", "Si -0.88 1.93 -2.57", "O 1.81 3.56 -2.50", "O 3.94 4.18 -3.74", "O 3.57 1.59 -3.31", "H 0.98 -2.72 -0.99", "H 5.43 -5.69 -1.64", "O -4.48 -0.39 -2.29", "O 3.14 -4.14 -2.12", "O 0.71 -3.64 -1.27", "O -0.34 -2.00 -4.58", "O -2.38 1.38 -2.21", "O 1.28 0.41 -5.01", "O -0.67 3.52 -2.09", "O 5.27 -2.24 -1.89", "O -2.56 -0.45 -4.14", "O -0.78 1.81 -4.24", "O 1.18 -6.04 -2.00", "Si 4.69 -3.73 -2.36", "O -6.63 -0.37 -3.66", "O 7.16 -2.60 -3.56", "Si -3.40 0.53 -3.14", "O 5.64 -4.76 -1.54", "Si 1.55 -4.46 -2.36", "O 2.22 -1.96 -5.33"]}, "run_times": ["the ground state of a slab in VASP, in PBEsol and then r²SCAN and then HSE06, with its answer to a field (141 atoms): 1,448 s on 16 vCPUs (AMD EPYC).", "a core hole of a slab in VASP, in PBEsol and then r²SCAN and then HSE06, 7 runs (141 atoms): 699 to 1,103 s each on 16 vCPUs (AMD EPYC, Intel Xeon)."]}